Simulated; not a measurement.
{"formula": "UP2S6", "space_group": "P4_2/m", "property": "electronic permittivity and Born charges", "method": {"name": "HSE06 perturbation theory, with the ions held, on the structure from r²SCAN+rVV10", "program": "dft", "known_error": "In our tests of HSE06 on 15 magnetic insulators, beside four in which it gave no value or didn't finish, the electronic permittivity was typically 6% from the measured one, and no crystal's mean error was much over 10%, except in two compounds of Eu, whose values were 20 and 51% too high."}, "notes": ["The values leave out spin–orbit coupling.", "The remaining notes are on the crystal's structure and ground state.", "A partly filled 5f shell has several states in r²SCAN, and a calculation can end in one that is up to 0.1 eV per atom above the lowest, with another gap and another ranking of the magnetic orders.", "The ground state's moments on uranium are the spins alone, without the orbital moments that spin–orbit coupling brings. The real moments on uranium, and their order, may be quite different, or they may vanish.", "r²SCAN puts the filled 5f levels of uranium too high and the empty ones too low, so the real gap may be much wider than r²SCAN's.", "The ground state's two gaps alone don't show whether spin–orbit coupling has inverted the bands.", "With spin–orbit coupling a gap in r²SCAN+rVV10 is usually too narrow, unless the bands are inverted, so it needn't be nearer the real one than the gap without.", "r²SCAN+rVV10 can choose the wrong magnetic order, or give one to a crystal that really has none."], "caution": "Some of these results are doubtful; see the notes after them.", "values": {"electronic_permittivity": null, "refractive_index": null, "principal_refractive_indices": null, "birefringence": null, "reflectance_below_the_gap": null, "electronic_polarisability_Å3_per_formula_unit": null, "electronic_permittivity_tensor": null, "born_charges_e": null}, "structure": {"cell": {"a": 6.825, "c": 9.769}, "sites": [["U", "2e", 0, 0, 0.25], ["P", "4j", 0.0597, 0.3467, 0], ["S", "4j", 0.1831, 0.8271, 0], ["S", "8k", 0.218, 0.3203, 0.1731]], "relaxed_in": "r²SCAN+rVV10", "starting_structure": "a calculated one from the Materials Project"}, "ground_state": {"method": "r²SCAN+rVV10", "program": "dft", "energy_above_hull_meV_per_atom": 0, "magnetic_order": "ferromagnetic"}, "notes_on_the_results": {"notes": ["No permittivity is given. In HSE06 this magnet came out with no gap, or almost none. Its states weren't searched in that functional, so that needn't be the lowest."]}, "run_times": {"this_property": ["HSE06 single point (18 atoms, 36 k-points, spin-polarised): 14 min on 16 vCPUs (AMD EPYC)."]}}